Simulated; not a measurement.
{"formula": "Bi2NiHfO6", "space_group": "P2_1/c", "property": "relaxed structure and formation energy", "method": {"name": "r²SCAN+U (U = 2.4 eV on Ni)", "program": "dft", "known_error": "On oxides and halides with a U in our tests, it missed measured formation enthalpies by 0.03 eV per atom and volumes by 1% on average. Its competing phases and elements may have used any of our builds. Put on one zero, their energies agreed within 0.13 meV per atom in nine of ten, but about one magnetic run in fifty ended in another state."}, "notes": ["A learned potential took the relaxation's first steps, and DFT finished it. No distortion of lower symmetry was looked for, except any that an order of spins or orbitals brings, so the crystal may be unstable against one.", "The values with spin–orbit coupling rest on a further run, with no atom moved and the spins started along c. All the others leave it out. In our tests on four compounds of Pb, formation energies lay 0.12 eV per atom below measured enthalpies on average without the coupling, and 0.03 below with it.", "The hull is built from a list of measured and predicted phases of these elements, in the same method. Most of those were relaxed by a learned potential and then loosely by DFT, which in a few left the potential's cell as it was.", "The energies of the metals with a U, and of O₂, F₂ and Cl₂, each have a shift that is fitted to measured formation enthalpies.", "A label such as O1 counts that element's sites, in the structure's order.", "Our list of phases has no other structure of this formula, so none was compared.", "Its gap is called direct or indirect in the zone of the magnetic cell, which is twice as large as the crystal's primitive cell and folds its bands.", "In our tests on oxides of divalent Mn or Ni, the gap in r²SCAN with a U was mostly too narrow, by up to 1.8 eV.", "With spin–orbit coupling a gap in r²SCAN+U is usually too narrow, so it needn't be nearer the real one than the gap without.", "r²SCAN+U can choose the wrong magnetic order, or give one to a crystal that really has none."], "caution": "Some of these results are doubtful; see the notes after them.", "values": {"formation_energy_eV_per_atom": -2.036, "energy_above_hull_meV_per_atom": 67, "band_gap_eV": 3.24, "gap_is_direct": true, "least_direct_gap_eV": 3.24, "density_g_per_cm3": 9.74, "volume_Å3_per_atom": 12.81, "magnetic_order": "antiferromagnetic", "kind_of_order_is_decided_in_this_method": true, "net_moment_μB_per_formula_unit": 0.0, "formation_energy_with_spin_orbit_eV_per_atom": -1.938, "band_gap_with_spin_orbit_eV": 2.66, "dimensions_of_bonding": 3, "is_polar": false, "nearest_neighbours_Å": {"Hf–O": 2.09, "Ni–O": 2.1, "Bi–O": 2.24}, "neighbours": {"Bi": "8 O at 2.24 to 2.79 Å", "Ni": "6 O (2 at 2.10, 2 at 2.13 and 2 at 2.14 Å) [NiO₆ octahedron]", "Hf": "6 O at 2.09 Å [HfO₆ octahedron]", "O1": "1 Hf at 2.09 Å, 1 Ni at 2.13 Å and 3 Bi (1 at 2.31 and 2 at 2.77 Å)", "O2": "1 Hf at 2.09 Å, 1 Ni at 2.14 Å and 3 Bi (1 at 2.29, 1 at 2.77 and 1 at 2.79 Å)", "O3": "1 Hf at 2.09 Å, 1 Ni at 2.10 Å and 2 Bi at 2.24 and 2.56 Å"}, "shortest_distances_of_other_pairs_Å": {"Bi–Hf": 3.32, "Bi–Ni": 3.33, "Bi–Bi": 3.94, "Ni–Hf": 3.98}, "lowest_mixture_of_other_formulas": [{"formula": "Bi2O3", "space_group": "P2_1/c", "share_of_atoms": 0.5, "formation_energy_eV_per_atom": -1.373, "structure_is_from": "the Materials Project"}, {"formula": "HfO2", "space_group": "P2_1/c", "share_of_atoms": 0.3, "formation_energy_eV_per_atom": -3.9, "structure_is_from": "the Materials Project"}, {"formula": "NiO", "space_group": "Fm-3m", "share_of_atoms": 0.2, "formation_energy_eV_per_atom": -1.234, "structure_is_from": "the Materials Project"}], "energy_above_that_mixture_meV_per_atom": 67}, "structure": {"cell": {"a": 5.515, "b": 5.839, "c": 9.637, "beta": 124.35}, "sites": [["Bi", "4e", 0.2409, 0.0439, 0.7513], ["Ni", "2a", 0, 0, 0], ["Hf", "2d", 0.5, 0, 0.5], ["O", "4e", 0.1344, 0.1881, 0.4481], ["O", "4e", 0.2666, 0.6948, 0.4471], ["O", "4e", 0.3629, 0.0338, 0.2497]], "relaxed_in": "r²SCAN+U (U = 2.4 eV on Ni)", "before_relaxation": {"source": "a calculated one from the Alexandria database", "space_group": "P2_1/c", "cell": {"a": 5.561, "b": 5.869, "c": 9.701, "beta": 124.41}, "sites": [["Bi", "4e", 0.2391, 0.0489, 0.7501], ["Ni", "2a", 0, 0, 0], ["Hf", "2d", 0.5, 0, 0.5], ["O", "4e", 0.1377, 0.1887, 0.4487], ["O", "4e", 0.263, 0.6971, 0.4457], ["O", "4e", 0.3619, 0.0362, 0.2504]]}}, "notes_on_the_results": {"notes": ["Through its 8 O, Bi shares faces with 1 Ni and 1 Hf, edges with 4 Bi, 2 Ni and 2 Hf, and corners with 6 Bi, 1 Ni and 1 Hf. Through its 6 O, Ni shares faces with 2 Bi, edges with 4 Bi, and corners with 2 Bi and 6 Hf. Through its 6 O, Hf shares faces with 2 Bi, edges with 4 Bi, and corners with 2 Bi and 6 Ni.", "The formation energy is relative to rhombohedral Bi, Ni's fitted energy, hcp Hf and O₂'s fitted energy.", "Occupations of the d shells' natural orbitals, out of 1 for each spin, with U = 2.4 eV on Ni: Ni, majority 1.00 × 3, 0.99 × 2 and minority 1.00 × 3, 0.13 × 2.", "Its band edges weren't searched for again with spin–orbit coupling, so its gap with that may be too wide."]}, "run_times": {"relaxation_and_ground_state": ["The learned potential PET-OMat, first guess at the structure, which DFT may not use (20 atoms): 7 s on 4 vCPUs (AMD EPYC).", "r²SCAN+U single point, 5 runs (20 atoms): from 15 s (36 k-points, light settings) to 26 s (36 k-points, spin-polarised, light settings) on 4 vCPUs (AMD EPYC), summing to 1.7 min.", "r²SCAN+U single point, 10 runs (spin-polarised): from 8 s (20 atoms, 36 k-points, light settings) to 40 s (40 atoms, 80 k-points) on 16 vCPUs (AMD EPYC), summing to 3.4 min.", "r²SCAN+U relaxation (20 atoms, 36 k-points, spin-polarised, 8 steps): 24 s on 16 vCPUs (AMD EPYC).", "r²SCAN+U single point with band energies, 3 runs (40 atoms, spin-polarised): from 24 s (12 k-points, bands at 12 k-points) to 85 s (80 k-points, bands at 61 k-points) on 16 vCPUs (AMD EPYC), summing to 3.0 min.", "r²SCAN+U+SOC single point with band energies (40 atoms, 12 k-points, bands at 12 k-points): 92 s on 16 vCPUs (AMD EPYC).", "Together these used 2.4 vCPU-hours."]}}